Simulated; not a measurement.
{"material": "MgAg on AlN(10-10)", "family": "contacts to nitride semiconductors", "design": {"semiconductor": "AlN", "face": "(10-10)", "contact": "MgAg"}, "name": "MgAg on AlN(10-10)", "semiconductor": "AlN", "semiconductor_face": "(10-10)", "contact": "MgAg", "contact_structure": "relaxed from COD 1509456", "contact_space_group": "Pm-3m", "spin": "none, so any magnetic order is left out", "terminating_element": null, "segregated_element": null, "method": "Periodic cells of alternating semiconductor and contact, each with two interfaces and its own orientation of the contact, which takes the strain. The learned potential PET-MAD chose each cell's endings and arrangement. Our DFT code then relaxed all but the semiconductor's middle in r²SCAN (PAW, 480 eV). A barrier joins r²SCAN's Fermi level to the bulk's HSE06 band edges through the electrostatic potential in that middle, with spin–orbit coupling in the valence edge. It and the interface energy are means of the cell's two interfaces. The interface energy is against the bulk semiconductor and the strained contact, whose strain energy is the learned potential's, at the chemical potentials given, which are in the middle of any range that is left free, and against the pure element for any added atoms. That with no reservoir has each cell at the potentials that favour it least, of those that the two crystals allow. A relaxation has settled once its forces are under 0.12 eV/Å and the next step promises under 0.03 eV, or once they are under 0.35 eV/Å and two steps have gained under 0.03 eV.", "check_against_measurements": {"summary": "This method failed its comparison with measurements on such contacts. Against published electron barriers of 13 contacts on GaN and AlN, it was 1.16 eV off (root mean square), though studies of n-type and p-type layers differ by more than that among themselves. Within one study, the difference between two contacts was 1.00 eV off, which is worse than the 0.42 eV of predicting none. AlGaN₂, BN, most compounds and interface energies are unchecked. That comparison came before the search was made to favour stoichiometric faces, and a rerun of most of its cases was still worse than predicting none. The calculated gaps of GaN and AlN are 3.15 and 5.61 eV, against a measured 3.43 (Liu et al., MRS Proceedings) and 6.02 (Physical Review B 82, 075208, 2010). So these values are this method's, and aren't known to be a real contact's.", "properties": {}}, "notes": ["every interface is clean and at 0 K; the search lets the outer 3 to 4 Å of each crystal mix, which for a reactive metal can take up most or all of the contact, as that may be only 11 Å thick", "the search is short and can miss the lowest arrangement, and the barriers have no image lowering or band bending", "the k-mesh is shifted to leave out the zone's centre, so states at a band's very edge aren't sampled; a negative barrier means that the Fermi level lies in the band, and its size is rough", "VASP supplied the band edges' small steps from the k-mesh to the true extrema, and the spin–orbit shift", "in choosing the cells, any more or less N than a stoichiometric face has was priced at whichever end of the semiconductor's range of chemical potentials favours it least"], "electron_barrier_eV": 2.74, "hole_barrier_eV": 2.87, "hse06_band_gap_eV": 5.61, "interface_energy_J_per_m2": 1.59, "interface_energy_with_no_reservoir_J_per_m2": 1.64, "values_are": "means over the cells", "cells_without_a_result": 0, "barrier_standard_error_eV": 0.25, "barrier_standard_error_is": "from these cells' scatter", "chemical_potentials_against_the_elements_eV": {"Al": -1.63, "N": -1.63, "Mg": -0.21, "Ag": -0.21}, "cells": [{"contact_face": "(110)", "contact_strains_percent": [6.5, -6.0], "area_angstrom2": 30.9, "formula": "Ag12Al36Mg12N36", "electron_barrier_eV": 2.89, "hole_barrier_eV": 2.72, "interface_energy_J_per_m2": 1.28, "k_mesh": [6, 6, 1], "largest_force_eV_per_angstrom": 0.102, "relaxation_settled": true, "thickest_mixed_layer_angstrom": 0.0, "contact_atoms": 24, "contact_atoms_over_3.6_angstrom_from_the_semiconductors": 16, "structure_from_the_learned_potential": {"lattice_angstrom": [[3.106, 4.974, 0.0], [-3.106, 4.974, 0.0], [1.562, -0.001, 38.826]], "species": ["Mg", "Mg", "Ag", "Ag", "Ag", "Ag", "Mg", "Mg", "Al", "Al", "N", "N", "N", "N", "Al", "Al", "Al", "Al", "N", "N", "N", "N", "Al", "Al", "Al", "N", "Al", "N", "Al", "N", "Al", "N", "Al", "N", "Al", "N", "Al", "N", "Al", "N", "Al", "N", "Al", "N", "Al", "N", "Al", "N", "Al", "N", "Al", "N", "Al", "N", "Al", "N", "Al", "N", "Al", "N", "Al", "N", "Al", "N", "Al", "Al", "N", "N", "N", "N", "Al", "Al", "Al", "Al", "N", "N", "N", "N", "Al", "Al", "Mg", "Mg", "Ag", "Ag", "Ag", "Ag", "Mg", "Mg", "Mg", "Ag", "Mg", "Ag", "Mg", "Ag", "Mg", "Ag"], "cartesian_positions_angstrom": [[-0.009, 0.444, -16.008], [-0.009, 5.418, -16.008], [1.543, 2.925, -15.58], [-1.563, 2.925, -15.58], [1.544, 5.338, -13.677], [-1.562, 5.338, -13.677], [-0.01, 7.733, -13.195], [-0.01, 2.76, -13.195], [-0.002, 4.959, -11.182], [-0.002, 9.933, -11.182], [-0.002, 3.103, -11.176], [-0.002, 8.076, -11.176], [-1.555, 5.587, -10.33], [1.551, 5.587, -10.33], [1.551, 7.484, -10.319], [-1.555, 7.484, -10.319], [1.552, 4.978, -8.504], [-1.554, 4.978, -8.504], [-1.554, 3.084, -8.521], [1.552, 3.084, -8.521], [-0.002, 5.574, -7.628], [-0.002, 0.601, -7.628], [-0.001, 2.501, -7.619], [-0.0, 7.474, -7.619], [0.0, 4.986, -5.823], [-0.0, 3.088, -5.833], [0.0, 0.013, -5.823], [-0.0, 8.062, -5.832], [-1.553, 2.501, -4.931], [1.553, 5.576, -4.931], [1.553, 2.501, -4.931], [-1.553, 5.576, -4.931], [1.553, 4.988, -3.138], [1.553, 3.089, -3.138], [-1.553, 4.988, -3.138], [-1.553, 3.089, -3.138], [0.0, 2.501, -2.242], [0.0, 0.602, -2.242], [0.0, 7.475, -2.242], [0.0, 5.576, -2.242], [0.0, 0.014, -0.448], [0.0, 8.062, -0.448], [0.0, 4.988, -0.448], [0.0, 3.089, -0.448], [1.553, 2.501, 0.448], [-1.553, 5.576, 0.448], [-1.553, 2.501, 0.448], [1.553, 5.576, 0.448], [-1.553, 4.988, 2.242], [-1.553, 3.089, 2.242], [1.553, 4.988, 2.242], [1.553, 3.089, 2.242], [0.0, 7.475, 3.138], [0.0, 5.576, 3.138], [0.0, 2.501, 3.138], [0.0, 0.602, 3.138], [0.0, 4.988, 4.931], [0.0, 3.089, 4.931], [0.0, 0.014, 4.931], [0.0, 8.062, 4.931], [-1.553, 2.5, 5.823], [1.553, 5.576, 5.832], [1.553, 2.5, 5.823], [-1.553, 5.576, 5.832], [-1.552, 4.99, 7.62], [1.554, 4.99, 7.62], [1.554, 3.089, 7.627], [-1.552, 3.089, 7.627], [0.0, 0.601, 8.521], [0.0, 5.574, 8.521], [0.002, 2.495, 8.504], [0.002, 7.468, 8.504], [0.002, 9.974, 10.318], [0.002, 5.0, 10.319], [0.002, 3.104, 10.33], [0.002, 8.077, 10.329], [-1.552, 5.594, 11.176], [1.554, 5.594, 11.176], [1.554, 7.45, 11.182], [-1.552, 7.45, 11.182], [-1.552, 5.249, 13.191], [1.554, 5.25, 13.191], [-0.003, 2.859, 13.678], [-0.003, 7.833, 13.678], [0.0, 0.45, 15.571], [0.0, 5.424, 15.571], [-1.552, 2.942, 16.007], [1.553, 2.942, 16.007], [1.554, 5.436, 18.044], [0.0, 2.952, 18.407], [-1.552, 5.436, 18.044], [0.0, 7.925, 18.407], [1.554, 2.948, 20.779], [0.0, 0.469, 20.415], [-1.552, 2.948, 20.779], [0.0, 5.442, 20.415]]}, "structure_relaxed_in_r2scan": {"lattice_angstrom": [[3.106, 4.974, 0.0], [-3.106, 4.974, 0.0], [1.559, 0.017, 38.751]], "species": ["Mg", "Mg", "Ag", "Ag", "Ag", "Ag", "Mg", "Mg", "Al", "Al", "N", "N", "N", "N", "Al", "Al", "Al", "Al", "N", "N", "N", "N", "Al", "Al", "Al", "N", "Al", "N", "Al", "N", "Al", "N", "Al", "N", "Al", "N", "Al", "N", "Al", "N", "Al", "N", "Al", "N", "Al", "N", "Al", "N", "Al", "N", "Al", "N", "Al", "N", "Al", "N", "Al", "N", "Al", "N", "Al", "N", "Al", "N", "Al", "Al", "N", "N", "N", "N", "Al", "Al", "Al", "Al", "N", "N", "N", "N", "Al", "Al", "Mg", "Mg", "Ag", "Ag", "Ag", "Ag", "Mg", "Mg", "Mg", "Ag", "Mg", "Ag", "Mg", "Ag", "Mg", "Ag"], "cartesian_positions_angstrom": [[-0.005, 0.432, -15.945], [-0.005, 5.406, -15.945], [1.548, 2.916, -15.609], [-1.558, 2.916, -15.609], [1.548, 5.322, -13.637], [-1.558, 5.322, -13.637], [-0.004, 7.742, -13.21], [-0.004, 2.768, -13.21], [-0.002, 4.964, -11.179], [-0.002, 9.938, -11.179], [-0.002, 3.107, -11.184], [-0.002, 8.081, -11.184], [-1.554, 5.592, -10.318], [1.551, 5.592, -10.318], [1.551, 7.49, -10.331], [-1.555, 7.49, -10.331], [1.552, 4.983, -8.509], [-1.554, 4.983, -8.509], [-1.554, 3.09, -8.52], [1.552, 3.089, -8.52], [-0.001, 5.576, -7.625], [-0.001, 0.603, -7.625], [-0.001, 2.504, -7.625], [-0.001, 7.477, -7.625], [-0.0, 4.987, -5.826], [-0.0, 3.089, -5.831], [-0.0, 0.013, -5.826], [-0.0, 8.062, -5.831], [-1.553, 2.501, -4.931], [1.553, 5.576, -4.931], [1.553, 2.501, -4.931], [-1.553, 5.576, -4.931], [1.553, 4.988, -3.138], [1.553, 3.089, -3.138], [-1.553, 4.988, -3.138], [-1.553, 3.089, -3.138], [0.0, 2.501, -2.242], [0.0, 0.602, -2.242], [0.0, 7.475, -2.242], [0.0, 5.576, -2.242], [0.0, 0.014, -0.448], [0.0, 8.062, -0.448], [0.0, 4.988, -0.448], [0.0, 3.089, -0.448], [1.553, 2.501, 0.448], [-1.553, 5.576, 0.448], [-1.553, 2.501, 0.448], [1.553, 5.576, 0.448], [-1.553, 4.988, 2.242], [-1.553, 3.089, 2.242], [1.553, 4.988, 2.242], [1.553, 3.089, 2.242], [0.0, 7.475, 3.138], [0.0, 5.576, 3.138], [0.0, 2.501, 3.138], [0.0, 0.602, 3.138], [0.0, 4.988, 4.931], [0.0, 3.089, 4.931], [0.0, 0.014, 4.931], [0.0, 8.062, 4.931], [-1.553, 2.501, 5.826], [1.553, 5.576, 5.831], [1.553, 2.501, 5.826], [-1.553, 5.576, 5.831], [-1.553, 4.992, 7.626], [1.553, 4.992, 7.626], [1.553, 3.091, 7.626], [-1.553, 3.091, 7.626], [0.0, 0.604, 8.522], [0.0, 5.577, 8.522], [0.0, 2.498, 8.51], [0.0, 7.471, 8.51], [0.0, 9.979, 10.333], [0.0, 5.005, 10.333], [0.0, 3.107, 10.319], [0.0, 8.08, 10.319], [-1.553, 5.596, 11.187], [1.553, 5.596, 11.187], [1.553, 7.454, 11.181], [-1.553, 7.454, 11.181], [-1.553, 5.257, 13.213], [1.553, 5.257, 13.213], [0.0, 2.837, 13.642], [0.0, 7.811, 13.642], [0.0, 0.439, 15.615], [0.0, 5.412, 15.615], [-1.553, 2.93, 15.954], [1.553, 2.93, 15.954], [1.553, 5.429, 18.066], [0.0, 2.945, 18.311], [-1.552, 5.429, 18.066], [0.0, 7.919, 18.311], [1.554, 2.947, 20.695], [0.0, 0.463, 20.452], [-1.552, 2.947, 20.695], [0.0, 5.437, 20.452]]}}, {"contact_face": "(110)", "contact_strains_percent": [6.5, -6.0], "area_angstrom2": 46.3, "formula": "Ag17Al54Mg18N54", "electron_barrier_eV": 3.08, "hole_barrier_eV": 2.53, "interface_energy_J_per_m2": 1.55, "rough_electron_barriers_at_the_semiconductors_upper_and_lower_faces_from_the_field_in_its_middle_eV": [3.14, 3.01], "k_mesh": [6, 4, 1], "largest_force_eV_per_angstrom": 0.071, "relaxation_settled": true, "thickest_mixed_layer_angstrom": 0.0, "contact_atoms": 35, "contact_atoms_over_3.6_angstrom_from_the_semiconductors": 23, "structure_from_the_learned_potential": {"lattice_angstrom": [[3.106, 4.974, 0.0], [-6.212, 4.974, 0.0], [2.973, -2.329, 38.63]], "species": ["Ag", "Mg", "Mg", "Mg", "Ag", "Ag", "Ag", "Ag", "Mg", "Mg", "Mg", "Al", "N", "Al", "N", "N", "Al", "N", "N", "Al", "Al", "Al", "N", "Al", "Al", "N", "N", "N", "Al", "N", "N", "N", "Al", "Al", "Al", "Al", "N", "Al", "N", "Al", "N", "Al", "N", "Al", "N", "Al", "N", "Al", "N", "Al", "N", "Al", "N", "Al", "N", "Al", "N", "Al", "N", "Al", "N", "Al", "N", "Al", "N", "Al", "N", "Al", "N", "Al", "N", "Al", "N", "Al", "N", "Al", "N", "Al", "N", "Al", "N", "Al", "N", "Al", "N", "Al", "N", "Al", "N", "Al", "N", "Al", "N", "Al", "N", "Al", "Al", "Al", "N", "N", "N", "N", "N", "Al", "N", "Al", "Al", "Al", "Al", "Al", "N", "N", "N", "N", "N", "Al", "Al", "Al", "N", "Mg", "Mg", "Mg", "Ag", "Ag", "Ag", "Ag", "Ag", "Mg", "Mg", "Mg", "Ag", "Mg", "Ag", "Mg", "Ag", "Mg", "Ag", "Mg", "Ag", "Mg", "Ag", "Mg", "Ag"], "cartesian_positions_angstrom": [[2.767, 4.58, -15.966], [-4.82, 6.994, -15.844], [-0.024, 5.362, -15.81], [-3.998, 3.682, -15.826], [-1.424, 2.751, -15.666], [-2.049, 5.198, -13.933], [-4.837, 5.314, -13.659], [1.598, 5.363, -13.59], [-3.16, 7.733, -13.225], [-0.075, 2.89, -13.188], [-0.077, 7.529, -13.158], [-3.114, 4.945, -11.217], [-3.111, 8.063, -11.187], [-3.118, 9.92, -11.176], [-3.107, 3.084, -11.184], [-0.007, 3.127, -11.172], [0.025, 4.973, -11.146], [-1.56, 5.582, -10.355], [-4.661, 5.578, -10.343], [-4.665, 7.476, -10.327], [-1.562, 7.479, -10.321], [-1.55, 2.518, -10.311], [1.568, 5.597, -10.298], [-1.556, 4.983, -8.511], [-4.659, 4.979, -8.509], [-1.556, 8.056, -8.526], [1.552, 3.081, -8.526], [-1.555, 3.091, -8.518], [1.555, 4.976, -8.49], [-3.108, 5.575, -7.633], [-0.003, 5.577, -7.629], [0.003, 0.601, -7.624], [-3.108, 7.474, -7.621], [-0.002, 7.478, -7.62], [-0.001, 2.502, -7.619], [-3.106, 4.988, -5.825], [-3.106, 3.09, -5.833], [0.002, 0.013, -5.821], [-3.106, 8.062, -5.833], [-0.001, 4.987, -5.823], [0.0, 3.089, -5.833], [-1.553, 7.475, -4.931], [-1.553, 5.576, -4.931], [1.553, 2.501, -4.931], [-4.659, 5.576, -4.931], [-1.553, 2.501, -4.931], [1.553, 5.576, -4.931], [-1.553, 4.988, -3.138], [-1.553, 3.089, -3.138], [-4.659, 4.988, -3.138], [-1.553, 8.062, -3.138], [1.553, 4.988, -3.138], [1.553, 3.089, -3.138], [-3.106, 2.501, -2.242], [0.0, 5.576, -2.242], [-3.106, 7.475, -2.242], [-3.106, 5.576, -2.242], [0.0, 2.501, -2.242], [0.0, 0.602, -2.242], [0.0, 4.988, -0.448], [0.0, 3.089, -0.448], [-3.106, 4.988, -0.448], [-3.106, 3.089, -0.448], [0.0, 0.014, -0.448], [-3.106, 8.062, -0.448], [-1.553, 2.501, 0.448], [1.553, 5.576, 0.448], [-1.553, 7.475, 0.448], [-1.553, 5.576, 0.448], [1.553, 2.501, 0.448], [-4.659, 5.576, 0.448], [1.553, 4.988, 2.242], [1.553, 3.089, 2.242], [-1.553, 4.988, 2.242], [-1.553, 3.089, 2.242], [-4.659, 4.988, 2.242], [-1.553, 8.062, 2.242], [0.0, 2.501, 3.138], [0.0, 0.602, 3.138], [-3.106, 2.501, 3.138], [0.0, 5.576, 3.138], [-3.106, 7.475, 3.138], [-3.106, 5.576, 3.138], [0.0, 0.014, 4.931], [-3.106, 8.062, 4.931], [0.0, 4.988, 4.931], [0.0, 3.089, 4.931], [-3.106, 4.988, 4.931], [-3.106, 3.089, 4.931], [1.554, 2.502, 5.824], [-4.659, 5.577, 5.832], [-1.553, 2.501, 5.823], [1.553, 5.576, 5.832], [-1.553, 7.475, 5.824], [-1.554, 5.577, 5.832], [-4.657, 4.99, 7.619], [-1.554, 4.991, 7.62], [1.555, 4.99, 7.621], [-1.552, 3.09, 7.626], [-1.554, 8.064, 7.629], [1.556, 3.09, 7.629], [-0.0, 5.577, 8.515], [0.005, 0.599, 8.523], [0.002, 2.494, 8.501], [-3.108, 5.576, 8.524], [0.0, 7.471, 8.503], [-3.104, 7.471, 8.512], [-0.003, 4.998, 10.307], [-3.095, 9.973, 10.324], [-3.108, 5.004, 10.324], [0.001, 3.102, 10.322], [-3.106, 3.107, 10.327], [-3.102, 8.077, 10.346], [1.553, 5.591, 11.156], [-1.553, 5.595, 11.17], [-1.553, 2.473, 11.172], [-4.664, 7.452, 11.19], [-1.545, 7.451, 11.194], [-4.656, 5.594, 11.204], [1.551, 5.175, 13.138], [-1.552, 5.234, 13.173], [-4.641, 5.317, 13.248], [-0.075, 2.852, 13.636], [-3.076, 2.792, 13.655], [-3.029, 7.861, 13.752], [-0.21, 0.329, 15.565], [-2.821, 5.712, 15.652], [0.029, 5.516, 15.909], [1.39, 2.646, 15.925], [-4.414, 3.421, 15.962], [-1.529, 3.031, 16.062], [-3.075, 7.956, 18.333], [-0.453, 7.159, 18.317], [-0.999, 1.274, 18.176], [-4.642, 5.499, 18.068], [-2.055, 4.73, 18.239], [0.505, 3.794, 18.303], [1.06, 2.141, 20.564], [-2.509, 6.392, 20.61], [0.045, 5.408, 20.535], [2.638, 4.692, 20.504], [-4.082, 3.969, 20.518], [-1.552, 2.927, 20.458]]}, "structure_relaxed_in_r2scan": {"lattice_angstrom": [[3.106, 4.974, 0.0], [-6.212, 4.974, 0.0], [2.937, -2.452, 39.089]], "species": ["Ag", "Mg", "Mg", "Mg", "Ag", "Ag", "Ag", "Ag", "Mg", "Mg", "Mg", "Al", "N", "Al", "N", "N", "Al", "N", "N", "Al", "Al", "Al", "N", "Al", "Al", "N", "N", "N", "Al", "N", "N", "N", "Al", "Al", "Al", "Al", "N", "Al", "N", "Al", "N", "Al", "N", "Al", "N", "Al", "N", "Al", "N", "Al", "N", "Al", "N", "Al", "N", "Al", "N", "Al", "N", "Al", "N", "Al", "N", "Al", "N", "Al", "N", "Al", "N", "Al", "N", "Al", "N", "Al", "N", "Al", "N", "Al", "N", "Al", "N", "Al", "N", "Al", "N", "Al", "N", "Al", "N", "Al", "N", "Al", "N", "Al", "N", "Al", "Al", "Al", "N", "N", "N", "N", "N", "Al", "N", "Al", "Al", "Al", "Al", "Al", "N", "N", "N", "N", "N", "Al", "Al", "Al", "N", "Mg", "Mg", "Mg", "Ag", "Ag", "Ag", "Ag", "Ag", "Mg", "Mg", "Mg", "Ag", "Mg", "Ag", "Mg", "Ag", "Mg", "Ag", "Mg", "Ag", "Mg", "Ag", "Mg", "Ag"], "cartesian_positions_angstrom": [[2.802, 4.81, -16.155], [-4.743, 7.118, -15.926], [-0.092, 5.34, -15.81], [-3.978, 3.797, -15.885], [-1.461, 2.705, -15.694], [-2.031, 5.153, -13.86], [-4.835, 5.336, -13.712], [1.641, 5.322, -13.627], [-3.147, 7.722, -13.184], [-0.057, 2.885, -13.195], [-0.089, 7.484, -13.163], [-3.113, 4.946, -11.215], [-3.113, 8.073, -11.162], [-3.122, 9.93, -11.184], [-3.113, 3.082, -11.189], [-0.006, 3.119, -11.168], [0.031, 4.969, -11.156], [-1.556, 5.578, -10.337], [-4.66, 5.579, -10.33], [-4.664, 7.478, -10.327], [-1.564, 7.48, -10.325], [-1.555, 2.517, -10.32], [1.563, 5.596, -10.28], [-1.555, 4.983, -8.519], [-4.66, 4.979, -8.519], [-1.553, 8.057, -8.514], [1.549, 3.082, -8.511], [-1.556, 3.092, -8.51], [1.555, 4.977, -8.496], [-3.107, 5.574, -7.629], [-0.004, 5.575, -7.622], [0.004, 0.599, -7.619], [-3.108, 7.474, -7.624], [-0.001, 7.476, -7.622], [-0.003, 2.5, -7.622], [-3.106, 4.988, -5.83], [-3.106, 3.089, -5.825], [0.002, 0.012, -5.826], [-3.106, 8.061, -5.826], [-0.002, 4.987, -5.827], [-0.0, 3.089, -5.825], [-1.553, 7.475, -4.931], [-1.553, 5.576, -4.931], [1.553, 2.501, -4.931], [-4.659, 5.576, -4.931], [-1.553, 2.501, -4.931], [1.553, 5.576, -4.931], [-1.553, 4.988, -3.138], [-1.553, 3.089, -3.138], [-4.659, 4.988, -3.138], [-1.553, 8.062, -3.138], [1.553, 4.988, -3.138], [1.553, 3.089, -3.138], [-3.106, 2.501, -2.242], [0.0, 5.576, -2.242], [-3.106, 7.475, -2.242], [-3.106, 5.576, -2.242], [0.0, 2.501, -2.242], [0.0, 0.602, -2.242], [0.0, 4.988, -0.448], [0.0, 3.089, -0.448], [-3.106, 4.988, -0.448], [-3.106, 3.089, -0.448], [0.0, 0.014, -0.448], [-3.106, 8.062, -0.448], [-1.553, 2.501, 0.448], [1.553, 5.576, 0.448], [-1.553, 7.475, 0.448], [-1.553, 5.576, 0.448], [1.553, 2.501, 0.448], [-4.659, 5.576, 0.448], [1.553, 4.988, 2.242], [1.553, 3.089, 2.242], [-1.553, 4.988, 2.242], [-1.553, 3.089, 2.242], [-4.659, 4.988, 2.242], [-1.553, 8.062, 2.242], [0.0, 2.501, 3.138], [0.0, 0.602, 3.138], [-3.106, 2.501, 3.138], [0.0, 5.576, 3.138], [-3.106, 7.475, 3.138], [-3.106, 5.576, 3.138], [0.0, 0.014, 4.931], [-3.106, 8.062, 4.931], [0.0, 4.988, 4.931], [0.0, 3.089, 4.931], [-3.106, 4.988, 4.931], [-3.106, 3.089, 4.931], [1.553, 2.502, 5.826], [-4.659, 5.578, 5.82], [-1.553, 2.502, 5.826], [1.554, 5.578, 5.821], [-1.553, 7.475, 5.826], [-1.553, 5.578, 5.821], [-4.658, 4.996, 7.616], [-1.554, 4.997, 7.617], [1.555, 4.997, 7.618], [-1.552, 3.096, 7.618], [-1.552, 8.069, 7.618], [1.554, 3.097, 7.617], [0.0, 5.587, 8.497], [0.004, 0.611, 8.501], [0.001, 2.504, 8.505], [-3.107, 5.586, 8.502], [0.0, 7.48, 8.507], [-3.105, 7.479, 8.507], [-0.0, 5.012, 10.303], [-3.099, 9.988, 10.312], [-3.108, 5.017, 10.314], [0.001, 3.114, 10.303], [-3.106, 3.12, 10.309], [-3.105, 8.091, 10.308], [1.554, 5.606, 11.14], [-1.552, 5.614, 11.144], [-1.553, 2.489, 11.178], [-4.659, 7.469, 11.184], [-1.551, 7.469, 11.179], [-4.657, 5.61, 11.175], [1.553, 5.153, 13.118], [-1.538, 5.261, 13.142], [-4.644, 5.279, 13.201], [-0.091, 2.832, 13.703], [-3.024, 2.782, 13.716], [-3.054, 7.829, 13.73], [-0.172, 0.379, 15.556], [-2.902, 5.56, 15.598], [0.019, 5.465, 15.918], [1.473, 2.686, 16.019], [-4.544, 3.267, 16.026], [-1.534, 2.976, 16.234], [-3.091, 7.949, 18.637], [-0.352, 7.345, 18.481], [-1.05, 1.016, 18.348], [-4.644, 5.451, 17.995], [-2.01, 4.921, 18.349], [0.385, 3.553, 18.484], [1.054, 2.02, 20.812], [-2.439, 6.5, 20.978], [0.045, 5.384, 20.762], [2.606, 4.551, 21.002], [-4.035, 4.088, 20.738], [-1.546, 2.901, 20.702]]}}, {"contact_face": "(100)", "contact_strains_percent": [0.4, -6.0], "area_angstrom2": 61.8, "formula": "Ag25Al72Mg29N72", "electron_barrier_eV": 2.26, "hole_barrier_eV": 3.35, "interface_energy_J_per_m2": 1.93, "k_mesh": [4, 4, 1], "largest_force_eV_per_angstrom": 0.08, "relaxation_settled": true, "thickest_mixed_layer_angstrom": 0.0, "contact_atoms": 54, "contact_atoms_over_3.6_angstrom_from_the_semiconductors": 38, "structure_from_the_learned_potential": {"lattice_angstrom": [[6.212, 0.0, 0.0], [0.0, 9.947, 0.0], [-1.575, 2.472, 40.218]], "species": ["Ag", "Ag", "Ag", "Ag", "Ag", "Ag", "Mg", "Mg", "Mg", "Mg", "Mg", "Mg", "N", "N", "Al", "Al", "N", "N", "Al", "Al", "Al", "Al", "N", "N", "N", "N", "Al", "Al", "N", "N", "Al", "Al", "Al", "Al", "N", "N", "N", "N", "N", "N", "Al", "Al", "Al", "Al", "Al", "N", "Al", "N", "Al", "N", "Al", "N", "Al", "N", "Al", "N", "Al", "N", "Al", "N", "Al", "N", "Al", "N", "Al", "N", "Al", "N", "Al", "N", "Al", "N", "Al", "N", "Al", "N", "Al", "N", "Al", "N", "Al", "N", "Al", "N", "Al", "N", "Al", "N", "Al", "N", "Al", "N", "Al", "N", "Al", "N", "Al", "N", "Al", "N", "Al", "N", "Al", "N", "Al", "N", "Al", "N", "Al", "N", "Al", "N", "Al", "N", "Al", "N", "Al", "N", "Al", "N", "Al", "N", "Al", "N", "Al", "Al", "Al", "Al", "N", "N", "N", "N", "N", "N", "Al", "Al", "N", "Al", "Al", "N", "Al", "Al", "N", "Al", "N", "N", "Al", "N", "Al", "Al", "N", "N", "Al", "Al", "N", "N", "Mg", "Mg", "Mg", "Mg", "Ag", "Mg", "Ag", "Ag", "Ag", "Ag", "Ag", "Ag", "Mg", "Mg", "Mg", "Mg", "Mg", "Mg", "Ag", "Ag", "Ag", "Ag", "Ag", "Ag", "Mg", "Mg", "Mg", "Mg", "Mg", "Mg", "Ag", "Ag", "Ag", "Ag", "Ag", "Ag", "Mg", "Mg", "Mg", "Mg", "Mg", "Mg"], "cartesian_positions_angstrom": [[3.124, 2.243, -15.163], [6.229, 2.243, -15.163], [6.231, 8.497, -15.111], [3.126, 8.497, -15.111], [3.127, 5.448, -14.227], [0.02, 5.448, -14.227], [4.672, 0.424, -13.767], [1.566, 0.424, -13.768], [1.57, 3.321, -13.025], [4.675, 3.321, -13.025], [1.581, 7.468, -12.906], [4.687, 7.469, -12.906], [-0.002, 3.138, -11.314], [3.104, 3.138, -11.314], [3.105, 9.865, -11.224], [-0.001, 9.865, -11.224], [-0.002, 7.962, -11.228], [3.104, 7.962, -11.228], [0.001, 5.026, -11.208], [3.107, 5.026, -11.208], [4.658, 2.49, -10.359], [1.552, 2.491, -10.359], [1.551, 0.581, -10.342], [4.657, 0.581, -10.342], [4.659, 5.579, -10.322], [1.554, 5.579, -10.322], [1.551, 7.46, -10.231], [4.657, 7.46, -10.231], [4.658, 3.069, -8.566], [1.552, 3.069, -8.566], [4.658, 4.961, -8.503], [1.552, 4.961, -8.503], [1.552, 9.964, -8.5], [4.658, 9.964, -8.5], [1.552, 8.067, -8.491], [4.658, 8.067, -8.491], [6.211, 5.566, -7.634], [3.105, 5.566, -7.634], [3.105, 0.602, -7.631], [-0.001, 0.602, -7.631], [-0.001, 2.494, -7.633], [3.105, 2.494, -7.633], [3.105, 7.467, -7.592], [-0.001, 7.467, -7.592], [3.106, 0.016, -5.816], [3.106, 8.064, -5.827], [3.106, 4.983, -5.817], [3.106, 3.086, -5.848], [6.212, 0.016, -5.816], [6.212, 8.064, -5.827], [6.212, 4.983, -5.817], [6.212, 3.086, -5.848], [1.553, 7.475, -4.931], [1.553, 5.576, -4.931], [1.553, 2.501, -4.931], [1.553, 0.602, -4.931], [4.659, 7.475, -4.931], [4.659, 5.576, -4.931], [4.659, 2.501, -4.931], [4.659, 0.602, -4.931], [4.659, 0.014, -3.138], [4.659, 8.062, -3.138], [4.659, 4.988, -3.138], [4.659, 3.089, -3.138], [1.553, 0.014, -3.138], [1.553, 8.062, -3.138], [1.553, 4.988, -3.138], [1.553, 3.089, -3.138], [3.106, 7.475, -2.242], [3.106, 5.576, -2.242], [3.106, 2.501, -2.242], [3.106, 0.602, -2.242], [6.212, 7.475, -2.242], [6.212, 5.576, -2.242], [6.212, 2.501, -2.242], [6.212, 0.602, -2.242], [6.212, 0.014, -0.448], [6.212, 8.062, -0.448], [6.212, 4.988, -0.448], [6.212, 3.089, -0.448], [3.106, 0.014, -0.448], [3.106, 8.062, -0.448], [3.106, 4.988, -0.448], [3.106, 3.089, -0.448], [4.659, 7.475, 0.448], [4.659, 5.576, 0.448], [4.659, 2.501, 0.448], [4.659, 0.602, 0.448], [1.553, 7.475, 0.448], [1.553, 5.576, 0.448], [1.553, 2.501, 0.448], [1.553, 0.602, 0.448], [1.553, 0.014, 2.242], [1.553, 8.062, 2.242], [1.553, 4.988, 2.242], [1.553, 3.089, 2.242], [4.659, 0.014, 2.242], [4.659, 8.062, 2.242], [4.659, 4.988, 2.242], [4.659, 3.089, 2.242], [6.212, 7.475, 3.138], [6.212, 5.576, 3.138], [6.212, 2.501, 3.138], [6.212, 0.602, 3.138], [3.106, 7.475, 3.138], [3.106, 5.576, 3.138], [3.106, 2.501, 3.138], [3.106, 0.602, 3.138], [3.106, 0.014, 4.931], [3.106, 8.062, 4.931], [3.106, 4.988, 4.931], [3.106, 3.089, 4.931], [6.212, 0.014, 4.931], [6.212, 8.062, 4.931], [6.212, 4.988, 4.931], [6.212, 3.089, 4.931], [1.552, 7.471, 5.818], [1.552, 5.574, 5.846], [1.55, 2.504, 5.818], [1.552, 0.604, 5.827], [4.66, 7.471, 5.818], [4.66, 5.574, 5.846], [4.662, 2.504, 5.818], [4.659, 0.604, 5.827], [4.663, 9.955, 7.592], [1.55, 9.955, 7.592], [4.663, 4.982, 7.628], [1.55, 4.982, 7.628], [1.547, 3.09, 7.634], [4.667, 3.09, 7.634], [1.55, 8.055, 7.634], [4.664, 8.055, 7.634], [3.106, 0.603, 8.486], [6.212, 0.613, 8.495], [3.108, 2.499, 8.484], [3.107, 7.455, 8.498], [3.106, 5.565, 8.544], [0.001, 7.45, 8.514], [0.002, 2.51, 8.528], [6.212, 5.552, 8.571], [3.108, 9.943, 10.228], [0.002, 9.962, 10.238], [3.108, 3.078, 10.296], [3.108, 4.984, 10.322], [3.108, 8.066, 10.314], [0.002, 8.072, 10.336], [0.002, 4.976, 10.368], [0.002, 3.061, 10.416], [1.566, 7.512, 11.216], [4.649, 7.512, 11.216], [4.657, 0.514, 11.232], [1.557, 0.514, 11.231], [4.604, 2.419, 11.249], [1.611, 2.419, 11.25], [4.655, 5.622, 11.302], [1.559, 5.622, 11.302], [3.107, 0.133, 12.888], [0.001, 9.883, 12.9], [3.109, 5.629, 12.968], [0.004, 5.853, 13.027], [3.106, 2.884, 13.583], [6.206, 2.916, 13.758], [1.612, 7.92, 14.18], [4.607, 7.919, 14.18], [1.527, 1.044, 15.076], [4.684, 1.041, 15.077], [1.544, 4.704, 15.128], [4.668, 4.707, 15.129], [0.002, 6.402, 16.592], [0.001, 2.876, 16.752], [0.002, 9.354, 16.628], [3.106, 6.413, 16.586], [3.107, 2.867, 16.638], [3.107, 9.361, 16.618], [1.553, 7.86, 18.476], [1.568, 4.611, 18.272], [1.566, 1.189, 18.312], [4.658, 7.86, 18.475], [4.644, 4.612, 18.272], [4.646, 1.189, 18.312], [0.001, 6.136, 20.078], [0.001, 2.914, 20.082], [0.001, 9.576, 20.072], [3.107, 6.144, 20.088], [3.107, 2.914, 20.082], [3.106, 9.569, 20.081], [1.548, 7.863, 21.682], [1.551, 4.612, 21.891], [1.552, 1.182, 21.836], [4.661, 7.863, 21.682], [4.659, 4.612, 21.891], [4.659, 1.182, 21.837], [-0.002, 6.409, 23.574], [0.0, 2.863, 23.457], [-0.0, 9.356, 23.54], [3.104, 6.41, 23.572], [3.106, 2.863, 23.456], [3.106, 9.355, 23.539]]}, "structure_relaxed_in_r2scan": {"lattice_angstrom": [[6.212, 0.0, 0.0], [0.0, 9.947, 0.0], [-1.569, 2.502, 40.458]], "species": ["Ag", "Ag", "Ag", "Ag", "Ag", "Ag", "Mg", "Mg", "Mg", "Mg", "Mg", "Mg", "N", "N", "Al", "Al", "N", "N", "Al", "Al", "Al", "Al", "N", "N", "N", "N", "Al", "Al", "N", "N", "Al", "Al", "Al", "Al", "N", "N", "N", "N", "N", "N", "Al", "Al", "Al", "Al", "Al", "N", "Al", "N", "Al", "N", "Al", "N", "Al", "N", "Al", "N", "Al", "N", "Al", "N", "Al", "N", "Al", "N", "Al", "N", "Al", "N", "Al", "N", "Al", "N", "Al", "N", "Al", "N", "Al", "N", "Al", "N", "Al", "N", "Al", "N", "Al", "N", "Al", "N", "Al", "N", "Al", "N", "Al", "N", "Al", "N", "Al", "N", "Al", "N", "Al", "N", "Al", "N", "Al", "N", "Al", "N", "Al", "N", "Al", "N", "Al", "N", "Al", "N", "Al", "N", "Al", "N", "Al", "N", "Al", "N", "Al", "Al", "Al", "Al", "N", "N", "N", "N", "N", "N", "Al", "Al", "N", "Al", "Al", "N", "Al", "Al", "N", "Al", "N", "N", "Al", "N", "Al", "Al", "N", "N", "Al", "Al", "N", "N", "Mg", "Mg", "Mg", "Mg", "Ag", "Mg", "Ag", "Ag", "Ag", "Ag", "Ag", "Ag", "Mg", "Mg", "Mg", "Mg", "Mg", "Mg", "Ag", "Ag", "Ag", "Ag", "Ag", "Ag", "Mg", "Mg", "Mg", "Mg", "Mg", "Mg", "Ag", "Ag", "Ag", "Ag", "Ag", "Ag", "Mg", "Mg", "Mg", "Mg", "Mg", "Mg"], "cartesian_positions_angstrom": [[3.12, 2.281, -15.201], [6.227, 2.281, -15.201], [6.231, 8.416, -15.164], [3.122, 8.416, -15.164], [3.126, 5.428, -14.243], [0.017, 5.428, -14.243], [4.67, 0.41, -13.826], [1.564, 0.409, -13.834], [1.569, 3.281, -13.034], [4.674, 3.277, -13.03], [1.58, 7.494, -12.936], [4.686, 7.499, -12.934], [-0.0, 3.164, -11.29], [3.107, 3.164, -11.29], [3.112, 9.905, -11.289], [-0.004, 9.905, -11.289], [-0.001, 7.991, -11.216], [3.106, 7.991, -11.216], [0.002, 5.054, -11.23], [3.108, 5.054, -11.23], [4.659, 2.504, -10.362], [1.553, 2.504, -10.365], [1.554, 0.596, -10.345], [4.659, 0.598, -10.333], [4.661, 5.599, -10.305], [1.555, 5.6, -10.305], [1.552, 7.485, -10.246], [4.658, 7.484, -10.245], [4.659, 3.082, -8.546], [1.553, 3.081, -8.548], [4.659, 4.975, -8.524], [1.554, 4.975, -8.525], [1.553, 9.977, -8.534], [4.659, 9.976, -8.529], [1.553, 8.079, -8.481], [4.659, 8.078, -8.48], [6.213, 5.574, -7.625], [3.106, 5.574, -7.625], [3.105, 0.608, -7.626], [0.001, 0.608, -7.626], [0.0, 2.501, -7.64], [3.106, 2.501, -7.64], [3.105, 7.477, -7.604], [0.0, 7.477, -7.604], [3.106, 0.018, -5.833], [3.106, 8.065, -5.818], [3.106, 4.985, -5.831], [3.106, 3.088, -5.837], [6.212, 0.018, -5.833], [6.212, 8.065, -5.818], [6.212, 4.985, -5.831], [6.212, 3.088, -5.837], [1.553, 7.475, -4.931], [1.553, 5.576, -4.931], [1.553, 2.501, -4.931], [1.553, 0.602, -4.931], [4.659, 7.475, -4.931], [4.659, 5.576, -4.931], [4.659, 2.501, -4.931], [4.659, 0.602, -4.931], [4.659, 0.014, -3.138], [4.659, 8.062, -3.138], [4.659, 4.988, -3.138], [4.659, 3.089, -3.138], [1.553, 0.014, -3.138], [1.553, 8.062, -3.138], [1.553, 4.988, -3.138], [1.553, 3.089, -3.138], [3.106, 7.475, -2.242], [3.106, 5.576, -2.242], [3.106, 2.501, -2.242], [3.106, 0.602, -2.242], [6.212, 7.475, -2.242], [6.212, 5.576, -2.242], [6.212, 2.501, -2.242], [6.212, 0.602, -2.242], [6.212, 0.014, -0.448], [6.212, 8.062, -0.448], [6.212, 4.988, -0.448], [6.212, 3.089, -0.448], [3.106, 0.014, -0.448], [3.106, 8.062, -0.448], [3.106, 4.988, -0.448], [3.106, 3.089, -0.448], [4.659, 7.475, 0.448], [4.659, 5.576, 0.448], [4.659, 2.501, 0.448], [4.659, 0.602, 0.448], [1.553, 7.475, 0.448], [1.553, 5.576, 0.448], [1.553, 2.501, 0.448], [1.553, 0.602, 0.448], [1.553, 0.014, 2.242], [1.553, 8.062, 2.242], [1.553, 4.988, 2.242], [1.553, 3.089, 2.242], [4.659, 0.014, 2.242], [4.659, 8.062, 2.242], [4.659, 4.988, 2.242], [4.659, 3.089, 2.242], [6.212, 7.475, 3.138], [6.212, 5.576, 3.138], [6.212, 2.501, 3.138], [6.212, 0.602, 3.138], [3.106, 7.475, 3.138], [3.106, 5.576, 3.138], [3.106, 2.501, 3.138], [3.106, 0.602, 3.138], [3.106, 0.014, 4.931], [3.106, 8.062, 4.931], [3.106, 4.988, 4.931], [3.106, 3.089, 4.931], [6.212, 0.014, 4.931], [6.212, 8.062, 4.931], [6.212, 4.988, 4.931], [6.212, 3.089, 4.931], [1.552, 7.47, 5.829], [1.552, 5.574, 5.834], [1.55, 2.503, 5.832], [1.552, 0.603, 5.817], [4.66, 7.47, 5.829], [4.66, 5.574, 5.834], [4.662, 2.503, 5.832], [4.659, 0.603, 5.817], [4.662, 9.96, 7.601], [1.55, 9.96, 7.601], [4.661, 4.984, 7.633], [1.55, 4.984, 7.633], [1.547, 3.091, 7.626], [4.665, 3.091, 7.626], [1.55, 8.058, 7.622], [4.662, 8.058, 7.622], [3.106, 0.61, 8.473], [6.212, 0.618, 8.481], [3.106, 2.507, 8.512], [3.106, 7.461, 8.514], [3.106, 5.571, 8.524], [0.0, 7.457, 8.527], [0.0, 2.515, 8.55], [6.212, 5.56, 8.546], [3.106, 9.955, 10.236], [0.0, 9.973, 10.245], [3.106, 3.087, 10.297], [3.106, 4.99, 10.325], [3.106, 8.075, 10.294], [0.0, 8.084, 10.307], [-0.0, 4.981, 10.364], [0.0, 3.071, 10.386], [1.56, 7.53, 11.227], [4.652, 7.53, 11.227], [4.654, 0.531, 11.209], [1.558, 0.531, 11.209], [4.612, 2.441, 11.292], [1.599, 2.441, 11.292], [4.654, 5.639, 11.269], [1.558, 5.639, 11.269], [3.106, 0.171, 12.91], [-0.0, 9.917, 12.923], [3.106, 5.598, 12.971], [-0.0, 5.81, 13.023], [3.106, 2.881, 13.593], [6.212, 2.908, 13.813], [1.624, 7.902, 14.172], [4.588, 7.902, 14.172], [1.521, 0.985, 15.11], [4.69, 0.985, 15.11], [1.547, 4.747, 15.143], [4.665, 4.747, 15.143], [-0.0, 6.428, 16.654], [-0.0, 2.866, 16.797], [-0.0, 9.372, 16.76], [3.106, 6.449, 16.644], [3.106, 2.852, 16.638], [3.106, 9.37, 16.73], [1.552, 7.846, 18.58], [1.576, 4.615, 18.294], [1.573, 1.221, 18.416], [4.66, 7.846, 18.58], [4.636, 4.615, 18.294], [4.639, 1.221, 18.416], [-0.0, 6.116, 20.161], [-0.0, 2.951, 20.16], [-0.0, 9.577, 20.174], [3.106, 6.133, 20.175], [3.106, 2.956, 20.165], [3.106, 9.558, 20.185], [1.545, 7.839, 21.77], [1.553, 4.616, 22.056], [1.554, 1.243, 21.937], [4.667, 7.839, 21.77], [4.658, 4.616, 22.056], [4.658, 1.243, 21.937], [-0.001, 6.446, 23.711], [0.0, 2.866, 23.642], [0.001, 9.39, 23.6], [3.105, 6.444, 23.704], [3.106, 2.865, 23.65], [3.107, 9.386, 23.604]]}}], "notes_on_the_results": {"notes": ["the search could add or remove atoms at the chemical potentials given, as if from a reservoir, and the interface energy includes what that gained; had the two crystals been their only source, with pure elements left over, the same cells would give 1.64 J/m², or less if those elements reacted in turn"]}, "run_times": ["structure search with the learned potential PET-MAD, 4 runs (96 to 198 atoms): 451 to 629 s each on 16 vCPUs (AMD EPYC).", "r²SCAN relaxation in our DFT code, 3 runs (96 to 198 atoms): 181 to 392 s each on 16 vCPUs (Intel Xeon).", "r²SCAN single point in our DFT code (96 atoms): 189 s on 16 vCPUs (AMD EPYC).", "r²SCAN single point in our DFT code, 2 runs (143 to 198 atoms): 342 to 408 s each on 16 vCPUs (Intel Xeon)."]}